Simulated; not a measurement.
{"formula": "Ti5In2Sb", "space_group": "I4/mmm", "property": "orbital make-up of the electronic states", "method": {"name": "r²SCAN, with Löwdin's projections of the states", "program": "our DFT code", "known_error": "In our tests on 61 crystals, our DFT code and VASP agreed within 0.05 eV on a centre and 1 point on a share nine times in ten, but another choice of orbitals often changes a share by 10 to 60% of itself, and typically moves a centre by 0.1 eV, or by 0.3 for an early metal's d and 0.7 for a metal's p."}, "notes": ["Our DFT code projects the states on free atoms' orbitals, made orthogonal by Löwdin's method, and our own script averages over energy, so counts and shares are approximate.", "A shell's centre is the mean energy of the middle 80% of its filled states, over all its element's atoms, and its marks are the means around their 10% and 90% points. Its count includes its share of the bonds, so a formally empty shell has one too.", "Energies are from the Fermi level, and states are counted down to −17 eV. A shell may have gaps between its marks, so its centre is a mean and needn't be a level. Weight in a distant band can pull a mark far out, and the centre too.", "Densities of states are of both spins, and are converged to about 5%, except beside narrow peaks and in dips. Those at the Fermi level are averaged over about 0.1 eV, so beside a steep edge they take in its tail.", "The rest of the states lies in shells that aren't named, such as most elements' outer s, or in no orbital, as between the atoms. Most metals' empty p shells aren't projected on, so their neighbours' counts and shares take in part of that weight.", "These states are calculated without spin–orbit coupling, which would split In 5p and Sb 5p."], "values": {"filled_shells": {"Ti 3d": {"electrons_per_atom": 3.0, "centre_eV": -1.18, "lower_mark_eV": -3.9, "upper_mark_eV": -0.2}, "In 5s": {"electrons_per_atom": 1.1, "centre_eV": -6.19, "lower_mark_eV": -8.9, "upper_mark_eV": -2.5}, "In 5p": {"electrons_per_atom": 2.5, "centre_eV": -3.02, "lower_mark_eV": null, "upper_mark_eV": -0.7}, "Sb 5s": {"electrons_per_atom": 1.5, "centre_eV": -10.64, "lower_mark_eV": -11.2, "upper_mark_eV": -8.7}, "Sb 5p": {"electrons_per_atom": 3.7, "centre_eV": -4.13, "lower_mark_eV": -5.4, "upper_mark_eV": -2.4}}, "states_at_the_fermi_level_per_eV_per_atom": 0.8, "mean_states_per_eV_per_atom_in_ranges_from_the_fermi_level": {"−1.5 to 0 eV": 1.05, "−0.3 to 0 eV": 1.01, "0 to 0.3 eV": 0.44, "0 to 1.5 eV": 0.87}, "shares_at_the_fermi_level_percent": {"Ti 3d": 86, "In 5p": 7, "Sb 5p": 1, "the rest": 6}, "states_at_the_fermi_level_per_eV_per_atom_of_its_element": {"Ti 3d": 1.1, "In 5s": 0.014, "In 5p": 0.21, "Sb 5s": 0.003, "Sb 5p": 0.074}}, "structure": {"cell": {"a": 4.168, "c": 16.857}, "sites": [["Ti", "2a", 0, 0, 0], ["Ti", "8g", 0, 0.5, 0.1199], ["In", "4e", 0, 0, 0.2486], ["Sb", "2b", 0, 0, 0.5]], "relaxed_in": "r²SCAN", "starting_structure": "a calculated one from the Alexandria database"}, "ground_state": {"method": "r²SCAN", "program": "our DFT code", "energy_above_hull_meV_per_atom": 12, "magnetic_order": "none"}, "notes_on_the_results": {"notes": ["Part of In 5p lies far down, among the s bands, which pull its lower mark down to −7.1 eV, so that isn't given as a value.", "Within 1.5 eV of the Fermi level the density of states, per eV and atom and averaged over about 0.1 eV, is highest (1.52) at −0.40 eV. It stays above half of that from −1.23 to +0.03 eV. Within 1.5 eV of the Fermi level it is lowest (0.32) at +0.25 eV."]}, "run_times": {"this_property": ["Our DFT code, r²SCAN single point with density of states (8 atoms, 9×9×9 k-mesh, 16×16×16 k-mesh for the density of states): 13 s on 16 vCPUs (AMD EPYC)."]}}